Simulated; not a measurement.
{"formula": "TeSO4", "space_group": "Cc", "property": "elastic stiffness", "method": {"name": "r²SCAN, from the stresses under strains of about 1% with the atoms relaxed, at 0 K", "program": "dft", "known_error": "In our tests of r²SCAN on semiconductors and insulators without moments, the bulk modulus was typically 6% from the measured one (167 crystals), and the shear modulus 4%, mostly too high (57)."}, "notes": ["The constants are the independent ones, in Voigt's notation, with x along a and y in the plane of a and b.", "The first three moduli are a polycrystal's, as Hill's means of Reuss's and Voigt's bounds, and they give the sound speeds and the Debye temperature. The hydrostatic bulk modulus is a single crystal's, in the limit of zero pressure. The minimum conductivity is Cahill's estimate of what vibrations alone would carry in the same solid fully disordered, at high temperature, and isn't the crystal's.", "An elastically stable crystal can still have unstable vibrations.", "The values leave out spin–orbit coupling.", "The remaining notes are on the crystal's structure and ground state.", "The gap in r²SCAN is typically 20 to 30% too narrow, by our tests.", "With spin–orbit coupling a gap in r²SCAN is usually too narrow, so it needn't be nearer the real one than the gap without."], "caution": "Some of these results are doubtful; see the notes after them.", "values": {"bulk_modulus_GPa": 25.1, "shear_modulus_GPa": 19.2, "young_modulus_GPa": 45.9, "poisson_ratio": 0.2, "elastically_stable": true, "elastic_constants_GPa": {"C11": 63.9, "C12": 6.4, "C13": 20.8, "C22": 73.4, "C23": -0.6, "C33": 42.2, "C44": 20.7, "C55": 17.8, "C66": 28.3, "C15": 18.7, "C25": -6.1, "C35": -1.4, "C46": -9.3}, "density_g_per_cm3": 4.1, "hydrostatic_bulk_modulus_GPa": 24.4, "bulk_modulus_bounds_GPa": [24.4, 25.9], "shear_modulus_bounds_GPa": [14.9, 23.6], "universal_anisotropy_index": 3.0, "bulk_over_shear_modulus": 1.31, "young_moduli_along_x_y_z_GPa": [30.0, 65.8, 30.0], "linear_compressibilities_along_x_y_z_per_TPa": [9.29, 12.6, 19.2], "longitudinal_sound_speed_km_per_s": 3.52, "transverse_sound_speed_km_per_s": 2.16, "mean_sound_speed_km_per_s": 2.39, "debye_temperature_K": 288, "minimum_lattice_thermal_conductivity_W_per_m_K": 0.71}, "structure": {"cell": {"a": 7.761, "b": 12.311, "c": 4.414, "beta": 120.8}, "sites": [["Te", "4a", 0, 0.1126, 0], ["S", "4a", 0.0228, 0.3736, 0.2621], ["O", "4a", -0.0015, 0.2534, 0.3208], ["O", "4a", 0.2083, 0.368, 0.1815], ["O", "4a", 0.3569, 0.0963, 0.401], ["O", "4a", 0.4788, 0.451, 0.8715]], "relaxed_in": "r²SCAN", "starting_structure": "a calculated one from the Alexandria database"}, "ground_state": {"method": "r²SCAN", "program": "dft", "energy_above_hull_meV_per_atom": 90, "magnetic_order": "none"}, "notes_on_the_results": {"notes": ["The crystal is so anisotropic that its polycrystal's shear modulus, and what follows from that, is only a rough guide."]}, "run_times": {"this_property": ["r²SCAN relaxation in a fixed cell for the elastic constants, 6 runs (12 atoms, 112 k-points): from 24 s (4 steps) to 82 s (7 steps) on 4 vCPUs, summing to 4.8 min.", "r²SCAN relaxation in a fixed cell for the elastic constants, 3 runs (12 atoms, 112 k-points, 8 steps): 21 to 25 s each on 16 vCPUs (AMD EPYC), summing to 70 s.", "Together these used 38 vCPU-minutes."]}}